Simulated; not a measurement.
{"formula": "KSr2IrH8", "space_group": "P-3m1", "property": "Mössbauer parameters", "of": {"nucleus": "193Ir"}, "method": {"name": "r²SCAN", "program": "dft", "known_error": "These runs use's own PAW data, which differ from the ground state's."}, "notes": ["Spin–orbit coupling is left out, which can move the gradients at and beside Ir. In our tests it moved some heavy elements' by next to nothing, and Bi's in Bi₂Se₃ by over half.", "The remaining notes are on the crystal's structure and ground state.", "The gap in r²SCAN is typically 20 to 30% too narrow, by our tests."], "values": {"sites": {"Ir": {"isomer_shift_mm_per_s": 0.52, "quadrupole_splitting_mm_per_s": -0.23, "Vzz_1e21_V_per_m2": -1.52, "asymmetry": 0, "Vzz_axis": "along c"}}}, "structure": {"cell": {"a": 5.097, "c": 7.1}, "sites": [["K", "1a", 0, 0, 0], ["Sr", "2d", "1/3", "2/3", 0.2959], ["Ir", "1b", 0, 0, 0.5], ["H", "2d", "1/3", "2/3", 0.9538], ["H", "6i", 0.1551, 0.8449, 0.6338]], "relaxed_in": "r²SCAN", "starting_structure": "a calculated one from the Alexandria database"}, "ground_state": {"method": "r²SCAN", "program": "dft", "energy_above_hull_meV_per_atom": 79, "magnetic_order": "none"}, "notes_on_the_results": {"notes": ["The parameters are for atoms at rest. Velocities are for the γ ray of 73 keV. The splitting has the sign of eQVzz, for the ground level's tabulated quadrupole moment Q of +751 mb (Stone, IAEA, INDC(NDS)-0833, 2021).", "By Löwdin's projections in the DFT code, Ir's d orbitals hold 8.01 electrons, and dxy + dx²−y² − (dxz + dyz)/2 − dz² is −0.05, with z along the axis of Vzz. These counts move charge from anions to cations, so they compare only between sites with like neighbours, and to about 0.03 electron. A positive imbalance makes Vzz more positive, but uneven p orbitals, which aren't counted, often outweigh it.", "The isomer shift is against Ir metal, from the density at the nucleus by a straight line that is fitted to the measured shifts of 7 sites. So few sites make the known error itself unsure, and five of them are complex ions, which we calculated in salts of our own choice."]}, "run_times": {"this_property": ["r²SCAN single point with electric field gradients (12 atoms, 288 k-points): 11 s on 4 vCPUs (Intel Xeon).", "r²SCAN single point (12 atoms, 288 k-points): 12 s on 4 vCPUs (Intel Xeon).", "Together these used 92 vCPU-seconds."]}}